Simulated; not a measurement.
{"formula": "YbCrO3", "space_group": "Pnma", "property": "altermagnetism and spin splitting", "method": {"name": "r²SCAN+U (U = 1 eV on Cr)", "program": "dft", "known_error": "Its classing of a given order agreed with a second analysis for all 137 antiferromagnets in our tests, and r²SCAN overstated the largest splitting by 40% in the one metal that we set against photoemission (Yang et al., arXiv:2405.12575)."}, "notes": ["These values belong to the calculated collinear order, which may well not be the real one, and another order would have others.", "A mean splitting is over a k-mesh with points where symmetry allows no splitting, which in our tests made it typically 5% too low, and can hide most of a small one.", "The remaining notes are on the crystal's structure and ground state.", "r²SCAN binds trivalent Yb too weakly, by about 0.6 eV for each Yb atom beyond its usual error, and divalent YbCl₂ by 0.4, in our tests against measurement. It also puts Yb's filled 4f levels too high, which narrows the gap of a compound of divalent Yb or closes it.", "Beside the open 4f shell of trivalent Ce, Eu or Yb, the gap in r²SCAN+U usually opens at the 4f levels, and was 4 to 8 times too narrow in our tests on five oxides.", "r²SCAN+U can choose the wrong magnetic order, or give one to a crystal that really has none."], "caution": "The crystal's structure or ground state is in some doubt; see the notes after the results.", "values": {"is_altermagnet": true, "largest_spin_moment_within_a_sphere_μB": 2.33, "wave_type": "d", "mean_splitting_in_the_top_1_eV_of_filled_states_eV": 0.011, "mean_splitting_in_the_bottom_1_eV_of_empty_states_eV": 0.005, "largest_splitting_in_those_filled_states_eV": 0.108, "is_clearly_below_other_sorts_of_order": false, "best_other_order_less_best_altermagnet_meV_per_magnetic_atom": 0.0}, "measured": ["Measured: ordered moment 2.8 μB (orthorhombic perovskite, for Cr, neutron diffraction)."], "structure": {"cell": {"a": 5.492, "b": 7.489, "c": 5.202}, "sites": [["Yb", "4c", 0.0705, 0.25, 0.4782], ["Cr", "4a", 0, 0, 0], ["O", "4c", 0.4609, 0.25, 0.6137], ["O", "8d", 0.1982, 0.5584, 0.6935]], "relaxed_in": "r²SCAN+U (U = 1 eV on Cr)", "starting_structure": "a calculated one from the Materials Project"}, "ground_state": {"method": "r²SCAN+U", "program": "dft", "energy_above_hull_meV_per_atom": 0, "magnetic_order": "antiferromagnetic", "kind_of_order_is_decided_in_this_method": false}, "notes_on_the_results": {"notes": ["In the calculated order, Cr spins are opposed in all of the Cr–Cr pairs at 3.74 Å and in all at 3.78 Å. In the calculated order, Yb spins are parallel out to 3.63 Å, and opposed in all of the Yb–Yb pairs at 3.83 Å and in none at 3.94 Å. The real crystal's pattern can be another.", "It is an altermagnet, of d-wave type. No translation or inversion takes one spin's atoms to the other's, but a twofold screw rotation does. So the two spins' bands are split, with a sign that changes across two surfaces through Γ. Of the orders that were searched, the best that isn't an altermagnet lies within 1 meV per Yb or Cr atom of it, which is too close to rank. That compares the best order of each sort on the structure and k-points of the search's rougher runs, and so leaves out what each gains by relaxing. An order that alternates from cell to cell is no altermagnet. For each of the 7 distinct ways to double the cell, the one that is most like this order was also run, with no atom moved from this order's own relaxed structure. The lowest of those, which alternates across the (001) planes, lies 1.6 meV per Yb or Cr atom higher. The energy that is given for the best other order counts the lowest of the doubled cells too.", "The splittings leave out spin–orbit coupling, and are between each band and the same band of the other spin at its k-point. The largest splitting found in the top 1 eV of the filled states is 0.11 eV, between −0.20 and −0.09 eV from the valence top, at a point near k = (0, 0.2, 0.29). Bands are paired in order of energy, which understates a splitting where they cross. Here k is in the reciprocal axes of the conventional cell.", "The remaining notes are on the crystal's structure and ground state.", "The magnetic order is undecided, since the lowest states are too close to rank with confidence.", "In its magnetic order, a distortion shifts atoms by up to 0.05 Å, which is averaged out in the structure that is given."]}, "run_times": {"this_property": ["r²SCAN+U single point, 3 runs (spin-polarised): from 4.0 min (20 atoms, 96 k-points) to 79 min (40 atoms, 48 k-points) on 16 vCPUs (AMD EPYC), summing to 1.8 h.", "r²SCAN+U single point, 5 runs (40 atoms, 48 k-points, spin-polarised): 22 to 38 min each on 32 vCPUs (AMD EPYC), summing to 2.4 h.", "r²SCAN+U single point, with its SCF unconverged, 6 runs (40 atoms, 48 k-points, spin-polarised): 10 to 18 min each on 16 vCPUs (AMD EPYC), summing to 78 min.", "Together these used 125 vCPU-hours."]}}